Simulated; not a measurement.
{"formula": "Ag4SbSe4", "space_group": "C2/m", "property": "orbital make-up of the electronic states", "method": {"name": "r²SCAN+rVV10, with Löwdin's projections of the states", "program": "our DFT code", "known_error": "In our tests on 61 crystals, our DFT code and VASP agreed within 0.05 eV on a centre and 1 point on a share nine times in ten, but another choice of orbitals often changes a share by 10 to 60% of itself, and typically moves a centre by 0.1 eV, or by 0.3 for an early metal's d and 0.7 for a metal's p."}, "notes": ["Our DFT code projects the states on free atoms' orbitals, made orthogonal by Löwdin's method, and our own script averages over energy, so counts and shares are approximate.", "A shell's centre is the mean energy of the middle 80% of its filled states, over all its element's atoms, and its marks are the means around their 10% and 90% points. Its count includes its share of the bonds, so a formally empty shell has one too.", "Energies are from the Fermi level, and states are counted down to −12 eV, or −17 for Sb 5s, Sb 5p and Se 4p. A shell may have gaps between its marks, so its centre is a mean and needn't be a level. Weight in a distant band can pull a mark far out, and the centre too.", "Densities of states are of both spins, and are converged to about 5%, except beside narrow peaks and in dips. Those at the Fermi level are averaged over about 0.1 eV, so beside a steep edge they take in its tail.", "The rest of the states lies in shells that aren't named, such as most elements' outer s, or in no orbital, as between the atoms. Most metals' empty p shells aren't projected on, so their neighbours' counts and shares take in part of that weight.", "These states are calculated without spin–orbit coupling, which would split Sb 5p and Se 4p."], "caution": "The crystal's structure or ground state is in some doubt; see the notes after the results.", "values": {"filled_shells": {"Ag 4d": {"electrons_per_atom": 9.8, "centre_eV": -4.02, "lower_mark_eV": -5.2, "upper_mark_eV": -2.6}, "Sb 5s": {"electrons_per_atom": 1.8, "centre_eV": -8.87, "lower_mark_eV": -13.2, "upper_mark_eV": -1.9}, "Sb 5p": {"electrons_per_atom": 2.5, "centre_eV": null, "lower_mark_eV": null, "upper_mark_eV": -1.7}, "Se 4p": {"electrons_per_atom": 4.7, "centre_eV": -3.07, "lower_mark_eV": -5.7, "upper_mark_eV": -0.6}}, "states_at_the_fermi_level_per_eV_per_atom": 0.31, "mean_states_per_eV_per_atom_in_ranges_from_the_fermi_level": {"−1.5 to 0 eV": 0.55, "−0.3 to 0 eV": 0.37, "0 to 0.3 eV": 0.29, "0 to 1.5 eV": 0.12}, "shares_at_the_fermi_level_percent": {"Se 4p": 67, "Ag 4d": 16, "Sb 5s": 7, "Sb 5p": 3, "the rest": 7}, "states_at_the_fermi_level_per_eV_per_atom_of_its_element": {"Ag 4d": 0.11, "Sb 5s": 0.2, "Sb 5p": 0.081, "Se 4p": 0.47}}, "structure": {"cell": {"a": 12.53, "b": 3.935, "c": 10.795, "beta": 131.21}, "sites": [["Ag", "4i", 0.1076, 0, 0.7315], ["Ag", "4i", 0.3539, 0, 0.6036], ["Sb", "2a", 0, 0, 0], ["Se", "4i", 0.2804, 0, 0.3192], ["Se", "4i", 0.4103, 0, 0.0997]], "relaxed_in": "r²SCAN+rVV10", "starting_structure": "a calculated one from the Alexandria database"}, "ground_state": {"method": "r²SCAN+rVV10", "program": "our DFT code", "energy_above_hull_meV_per_atom": 69, "magnetic_order": "none"}, "notes_on_the_results": {"notes": ["Part of Sb 5p lies far down, among the s bands, which pull its lower mark down to −11.9 eV, and can pull its centre too, which comes out at −4.70 eV, so neither is given as a value.", "Within 1.5 eV of the Fermi level the density of states, per eV and atom and averaged over about 0.1 eV, is highest (0.82) at −0.55 eV. It stays above half of that from −0.78 to −0.18 eV. Within 1.5 eV of the Fermi level it is lowest (0.003) at +0.70 eV.", "The remaining notes are on the crystal's structure and ground state.", "The crystal's relaxation moved far from the starting structure."]}, "run_times": {"this_property": ["Our DFT code, r²SCAN+rVV10 single point with density of states (9 atoms, 10×10×10 k-mesh, 18×18×18 k-mesh for the density of states): 2.5 min on 16 vCPUs (Intel Xeon)."]}}